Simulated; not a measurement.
{"formula": "TlOsOBr4", "space_group": "C2/m", "property": "plasma frequency and Fermi velocity", "method": {"name": "r²SCAN+rVV10", "program": "The DFT code and BoltzTraP2 26.3.1", "known_error": "In our tests on 28 metals, its plasma frequencies missed the measured ones by 13% in the median and were mostly too high, most of all in the magnets Fe and FeSn, at 1.7 and 2.6 times the measured."}, "notes": ["BoltzTraP2 interpolated the bands from 908 irreducible k-points. The sums over the Fermi surface are at 300 K, without spin–orbit coupling. The plasma frequency is Drude's, unscreened. All electrons are taken to have one mean free path λ, which isn't calculated. Correlations that make electrons heavier are left out."], "structure": {"cell": {"a": 12.767, "b": 3.702, "c": 7.589, "beta": 108.07}, "sites": [["Tl", "2a", 0, 0, 0], ["Os", "2d", 0, 0.5, 0.5], ["O", "2c", 0, 0, 0.5], ["Br", "4i", 0.353, 0, 0.1899], ["Br", "4i", 0.3591, 0, 0.6661]], "relaxed_in": "r²SCAN+rVV10", "starting_structure": "a calculated one, made by putting other elements into a structure from the Materials Project or the Crystallography Open Database and relaxing it with the learned potential PET-OMat"}, "values": {"plasma_frequency_eV": 2.26, "rms_fermi_velocity_1e5_m_per_s": 3.78, "resistivity_times_mean_free_path_1e-16_ohm_m2": 41.6, "lowest_plasma_frequency_eV": 0.85, "highest_plasma_frequency_eV": 3.49, "resistivity_times_mean_free_path_along_best_axis_1e-16_ohm_m2": 19.4, "resistivity_times_mean_free_path_along_worst_axis_1e-16_ohm_m2": 166}, "ground_state": {"method": "r²SCAN+rVV10", "program": "dft", "energy_above_hull_meV_per_atom": 0, "magnetic_order": "none"}, "notes_on_the_results": {"notes": ["The plasma frequency is 3.49 eV along b, 1.57 at 2° from c and 0.85 at 2° from the normal to the bc plane, with a root mean square of 2.26. On their own k-mesh, these sums have 0.33 states per eV and atom at the Fermi level.", "The resistivity times λ is 19.4 × 10⁻¹⁶ Ω m² along b, 68.3 at 2° from c and 166 at 2° from the normal to the bc plane, with a harmonic mean of 41.6."]}, "run_times": {"this_property": ["r²SCAN+rVV10 single point with band energies, 5 runs (7 atoms, 288 k-points): from 9 s (bands at 320 k-points) to 18 s (bands at 908 k-points) on 16 vCPUs (Intel Xeon), summing to 62 s.", "BoltzTraP2, band interpolation and Boltzmann transport, 3 runs (7 atoms, 3 bands): from 3 s (124 irreducible k-points) to 5 s (908 irreducible k-points) on 4 vCPUs (AMD EPYC), summing to 12 s.", "Together these used 17 vCPU-minutes."]}}